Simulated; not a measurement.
{"material": "amorphous SiO₂/largely crystalline HfO₂ with an oxide layer of 75% C and 25% Lu", "family": "dipole layers between amorphous silica and largely crystalline hafnia", "design": {"dopant": "Lu", "codopant": "C", "share": 75}, "added_cations_1e14_per_cm2": {"C": 5.44, "Lu": 1.81}, "method": "Learned potentials made this structure. NEP89 quenched the two films, and PET-MAD relaxed them, and then, with every mass set to 25 u, melted the middle of the stack at 5000 K, held it at 3200 K for 4.5 ps, cooled it to 1400 K in 9 ps and then to 100 K, and relaxed it. r²SCAN at 500 eV (PAW, Γ point, dipole correction) then relaxed it for up to 12 steps, towards 0.12 eV/Å. Atoms tagged 0 stayed where the potentials put them, and those tagged 2 moved as one body. The undoped stacks' and crystalline oxides' values were calculated beforehand in the DFT code, with the same PAW files. A threshold shift is the vacuum step of a blank, which is the same stack with a layer of HfO₂, less this stack's. In trials with C alone, no chain of bonds joined the silica to the hafnia in 12 of 16 cells. The shift of such a cell is that of two separate faces with the oxide between them, and not of a bonded gate stack. About half of the carbon was free CO₂.", "check_against_measurements": "This method missed its check: for six elements, differences between mean shifts were 0.32 V off, where 0.25 was allowed and predicting no change gives 0.44. That supports a large change's direction, and not its size. The other quantities are unchecked. No measured shift was compared for C. No measured shift was compared for Lu.", "limits": "There is no silicon channel, gate metal or fixed charge, and the layer was put at the interface by hand. The potentials have no explicit long-range electrostatics. PET-MAD's energies favour large dipoles more than r²SCAN's do, so it probably exaggerates differences between layers. The slab's free faces can set its gap. The melt's height is fixed by an assumed volume for each oxide, which the added thickness mostly repeats.", "note": "This is one small glass. Its step scatters from glass to glass by 0.6 to 1.2 V, depending on the layer, so only the mean of many is a prediction. A state's shares are as the DFT code divides it among the atoms, and another division would give other shares.", "zero_of_the_shifts": "The blank only adds HfO₂ to HfO₂, which should shift nothing, yet its vacuum step lies 0.26 ± 0.05 V from that of the stack with no layer, for an unknown cause. So the zero of these shifts is unsure by about that much, and those from the blank were mostly more negative than the measured ones.", "threshold_shift_of_all_cells_V": {"mean": -0.466, "standard_error": 0.112, "cells": 119, "mean_from_the_stack_with_no_layer": -0.196}, "r2SCAN": {"vacuum_step_hafnia_less_silica_eV": -1.841, "slab_gap_eV": 3.657, "highest_filled_state_shares": {"Si": 0.01, "O": 0.9, "Hf": 0.03, "C": 0.0, "Lu": 0.06}, "lowest_empty_state_shares": {"Si": 0.0, "O": 0.41, "Hf": 0.59, "C": 0.0, "Lu": 0.0}, "threshold_shift_V": 0.574, "largest_force_left_eV_per_angstrom": 0.119, "dopants": {"C": {"effective_coordination_number": 2.31, "oxygen_bond_angstrom": 1.201, "share_of_its_oxygens_on_Si": 0.07, "share_of_its_oxygens_on_Hf": 0.21}, "Lu": {"effective_coordination_number": 4.58, "oxygen_bond_angstrom": 2.165, "share_of_its_oxygens_on_Si": 0.1, "share_of_its_oxygens_on_Hf": 0.6}}, "Si_O_Si_bridges": 46, "oxygens_on_one_Si": 4, "O_O_bonds": 0}, "structure_from_the_learned_potentials": {"cell_angstrom": [10.5, 10.5, 30.0], "elements": "Si O Si O O O O O O Si O O Si O O O Si O O O Si O O O Si O O O O O Si O Si Si Si Si Si Si O O O O O Si Si O O O Si O O Si O Si Si O O Si O Si O O O O Si O O O O O Si O O O O Hf O O O O Hf O O Hf O Hf Hf O O O O O Hf O Hf O Hf O Hf Hf Hf O Hf O Hf O Hf O Hf O O Hf O O Hf O Hf O O O O O O Hf Hf Hf Hf O O O O Hf O O O O O O O O O Hf O O O O O C Lu O O O C O C O O C Lu O O O C O O C O", "tags": "11010110011110111000000011111010111100011100100100101001100110111001000112222112122212121111211211121212221122211211221112111221122222221111221211111111111111111111111", "positions_angstrom": [[0.876, 2.848, 11.384], [9.882, 2.676, 12.007], [9.562, 9.841, 6.521], [10.381, 6.903, 11.243], [8.583, 8.67, 5.912], [1.659, 4.075, 12.066], [1.535, 1.553, 12.016], [3.155, 3.699, 8.076], [9.185, 4.072, 5.816], [4.524, 6.01, 11.289], [2.65, 10.447, 10.393], [0.612, 9.518, 11.668], [7.91, 8.297, 9.686], [2.905, 9.26, 7.808], [4.399, 8.812, 9.721], [5.668, 2.886, 10.112], [2.865, 9.165, 9.405], [1.441, 1.63, 7.511], [7.373, 2.01, 5.995], [2.531, 6.176, 7.526], [7.741, 3.559, 6.447], [5.068, 5.57, 7.805], [2.299, 7.861, 5.585], [6.284, 1.317, 8.267], [1.869, 0.026, 11.822], [1.143, 2.933, 9.786], [9.461, 8.824, 9.706], [4.248, 3.19, 12.437], [4.988, 9.771, 12.283], [8.574, 0.166, 7.537], [4.176, 9.681, 13.704], [7.752, 3.458, 8.102], [5.39, 8.884, 10.993], [6.94, 2.497, 9.166], [5.668, 3.449, 11.65], [8.452, 3.174, 11.47], [7.122, 0.737, 7.01], [2.515, 6.272, 5.908], [0.587, 4.054, 7.531], [0.105, 8.829, 14.238], [7.073, 3.005, 12.365], [3.664, 5.694, 9.926], [2.121, 0.061, 5.607], [1.067, 1.28, 5.942], [8.911, 6.259, 11.663], [4.037, 5.784, 5.431], [10.129, 0.573, 5.608], [1.646, 8.142, 9.757], [3.575, 5.255, 8.36], [0.416, 9.106, 7.032], [8.75, 4.719, 11.149], [7.108, 8.424, 6.611], [8.744, 6.443, 13.232], [5.492, 5.781, 6.245], [1.964, 9.177, 6.482], [6.849, 9.307, 10.432], [3.49, 8.406, 14.441], [1.657, 3.068, 8.248], [7.347, 8.009, 8.171], [3.037, 4.242, 12.879], [7.877, 6.989, 10.619], [6.373, 9.893, 6.452], [3.535, 5.733, 12.543], [5.787, 5.03, 11.422], [0.258, 8.33, 10.597], [0.985, 2.749, 5.233], [1.237, 5.369, 5.36], [8.159, 2.213, 10.19], [6.233, 7.219, 5.979], [6.572, 4.59, 5.919], [0.334, 4.105, 5.93], [2.678, 10.322, 13.251], [9.347, 8.135, 19.69], [2.371, 8.182, 22.946], [0.608, 3.249, 24.761], [4.12, 7.069, 23.233], [5.865, 5.662, 22.747], [7.596, 6.574, 21.155], [4.095, 7.086, 21.117], [7.624, 0.442, 24.698], [5.52, 0.334, 16.714], [4.116, 3.253, 24.76], [0.614, 0.44, 24.704], [4.114, 1.818, 23.235], [0.91, 9.779, 20.327], [0.62, 7.066, 23.24], [2.299, 0.75, 20.554], [7.612, 3.252, 24.757], [8.78, 3.595, 15.023], [8.56, 5.588, 18.839], [0.456, 4.754, 20.305], [8.694, 3.438, 18.358], [9.362, 4.401, 24.334], [7.442, 6.074, 15.757], [7.707, 1.65, 18.682], [2.358, 0.405, 22.75], [9.55, 6.206, 20.621], [2.205, 2.295, 19.198], [7.403, 7.979, 18.59], [2.362, 4.401, 24.335], [2.379, 8.078, 20.51], [5.864, 2.933, 22.939], [2.059, 3.768, 20.696], [4.112, 5.692, 24.701], [0.61, 1.815, 23.232], [4.126, 8.501, 24.761], [5.524, 5.692, 20.536], [4.099, 1.594, 21.183], [5.865, 4.402, 24.329], [7.619, 8.501, 24.759], [5.87, 8.185, 22.938], [5.57, 0.127, 20.639], [0.691, 7.187, 21.248], [9.363, 5.661, 22.754], [1.683, 9.066, 15.23], [0.866, 2.012, 21.233], [9.373, 9.654, 24.33], [9.373, 8.183, 22.946], [9.184, 0.277, 18.856], [4.48, 6.541, 16.44], [5.945, 6.686, 18.921], [0.624, 8.498, 24.767], [0.935, 7.658, 16.356], [0.198, 8.698, 17.964], [9.051, 10.047, 20.677], [7.615, 1.817, 23.228], [5.873, 9.651, 24.33], [7.778, 8.886, 14.58], [3.713, 9.69, 20.3], [5.867, 0.409, 22.747], [7.611, 5.694, 24.706], [7.62, 7.068, 23.234], [4.116, 0.442, 24.703], [2.361, 2.929, 22.949], [9.368, 0.408, 22.743], [2.356, 5.657, 22.751], [1.678, 7.641, 18.806], [3.775, 1.174, 16.908], [5.796, 1.031, 18.938], [0.883, 5.318, 14.826], [0.614, 5.69, 24.711], [2.371, 9.651, 24.335], [7.662, 1.21, 20.897], [9.362, 2.936, 22.941], [7.146, 9.271, 20.291], [5.943, 4.781, 14.557], [3.882, 4.523, 20.392], [8.06, 4.401, 18.927], [1.924, 1.831, 17.152], [1.576, 3.808, 16.332], [8.082, 0.419, 13.516], [1.128, 10.242, 16.894], [1.66, 4.445, 15.234], [6.99, 4.119, 19.577], [6.695, 5.427, 15.132], [5.231, 7.401, 11.566], [10.192, 1.896, 15.71], [7.944, 9.904, 14.037], [9.637, 7.164, 15.051], [7.167, 1.45, 16.812], [5.113, 10.43, 14.779], [3.698, 8.613, 17.118], [4.101, 7.578, 16.762], [2.731, 4.034, 14.48], [6.328, 9.194, 17.536], [9.477, 2.748, 15.363], [8.968, 7.972, 17.158]]}, "structure_after_r2SCAN": {"cell_angstrom": [10.5, 10.5, 30.0], "elements": "Si O Si O O O O O O Si O O Si O O O Si O O O Si O O O Si O O O O O Si O Si Si Si Si Si Si O O O O O Si Si O O O Si O O Si O Si Si O O Si O Si O O O O Si O O O O O Si O O O O Hf O O O O Hf O O Hf O Hf Hf O O O O O Hf O Hf O Hf O Hf Hf Hf O Hf O Hf O Hf O Hf O O Hf O O Hf O Hf O O O O O O Hf Hf Hf Hf O O O O Hf O O O O O O O O O Hf O O O O O C Lu O O O C O C O O C Lu O O O C O O C O", "tags": "11010110011110111000000011111010111100011100100100101001100110111001000112222112122212121111211211121212221122211211221112111221122222221111221211111111111111111111111", "positions_angstrom": [[0.968, 2.754, 11.38], [9.967, 2.606, 11.979], [9.562, 9.841, 6.521], [10.424, 6.81, 11.185], [8.583, 8.67, 5.912], [1.771, 3.975, 12.041], [1.635, 1.459, 12.027], [3.155, 3.699, 8.076], [9.185, 4.072, 5.816], [4.577, 5.959, 11.29], [2.736, 10.343, 10.398], [0.647, 9.46, 11.616], [7.972, 8.229, 9.658], [2.905, 9.26, 7.808], [4.474, 8.701, 9.594], [5.745, 2.888, 10.105], [2.924, 9.08, 9.386], [1.441, 1.63, 7.511], [7.373, 2.01, 5.995], [2.531, 6.176, 7.526], [7.741, 3.559, 6.447], [5.068, 5.57, 7.805], [2.299, 7.861, 5.585], [6.284, 1.317, 8.267], [1.933, -0.077, 11.808], [1.179, 2.867, 9.784], [9.524, 8.74, 9.665], [4.373, 3.118, 12.42], [4.96, 9.78, 12.07], [8.574, 0.166, 7.537], [4.298, 9.489, 13.528], [7.752, 3.458, 8.102], [5.443, 8.82, 10.877], [6.986, 2.466, 9.153], [5.784, 3.425, 11.639], [8.559, 3.076, 11.368], [7.122, 0.737, 7.01], [2.515, 6.272, 5.908], [0.587, 4.054, 7.531], [0.311, 8.232, 13.951], [7.208, 2.982, 12.307], [3.692, 5.649, 9.94], [2.121, 0.061, 5.607], [1.067, 1.28, 5.942], [8.975, 6.078, 11.507], [4.037, 5.784, 5.431], [10.129, 0.573, 5.608], [1.718, 8.051, 9.757], [3.575, 5.255, 8.36], [0.416, 9.106, 7.032], [8.862, 4.579, 10.869], [7.108, 8.424, 6.611], [8.781, 6.046, 13.084], [5.492, 5.781, 6.245], [1.964, 9.177, 6.482], [6.933, 9.236, 10.421], [3.712, 8.12, 14.158], [1.657, 3.068, 8.248], [7.347, 8.009, 8.171], [3.147, 4.135, 12.851], [7.928, 6.893, 10.552], [6.373, 9.893, 6.452], [3.617, 5.644, 12.563], [5.863, 5.011, 11.434], [0.312, 8.246, 10.565], [0.985, 2.749, 5.233], [1.237, 5.369, 5.36], [8.216, 2.077, 10.132], [6.233, 7.219, 5.979], [6.572, 4.59, 5.919], [0.334, 4.105, 5.93], [2.725, 10.122, 13.244], [9.552, 7.504, 19.383], [2.58, 7.457, 22.605], [0.817, 2.524, 24.42], [4.329, 6.344, 22.891], [6.075, 4.937, 22.406], [7.808, 5.857, 20.808], [4.343, 6.386, 20.776], [7.833, -0.283, 24.356], [5.724, -0.202, 16.51], [4.325, 2.528, 24.418], [0.824, -0.285, 24.362], [4.323, 1.093, 22.893], [1.197, 9.065, 19.794], [0.829, 6.341, 22.898], [2.517, 0.066, 20.175], [7.821, 2.527, 24.416], [8.818, 2.915, 14.834], [8.858, 4.955, 18.463], [0.687, 4.075, 20.035], [9.099, 2.818, 17.928], [9.572, 3.676, 23.993], [7.627, 5.539, 15.688], [7.881, 1.158, 18.447], [2.568, -0.32, 22.408], [9.776, 5.547, 20.276], [2.411, 1.657, 18.884], [7.631, 7.36, 18.218], [2.571, 3.676, 23.993], [2.62, 7.37, 20.173], [6.073, 2.208, 22.598], [2.306, 3.093, 20.392], [4.322, 4.968, 24.359], [0.819, 1.09, 22.891], [4.335, 7.776, 24.42], [5.763, 5.028, 20.168], [4.29, 0.913, 20.845], [6.074, 3.678, 23.987], [7.829, 7.776, 24.418], [6.08, 7.46, 22.596], [5.763, -0.558, 20.316], [0.901, 6.54, 20.914], [9.572, 4.936, 22.412], [1.863, 8.58, 14.946], [1.08, 1.276, 20.897], [9.582, 8.929, 23.989], [9.583, 7.458, 22.604], [9.344, -0.24, 18.6], [4.383, 5.91, 16.284], [6.199, 6.021, 18.565], [0.834, 7.773, 24.425], [1.258, 7.105, 16.071], [0.517, 8.042, 17.714], [9.206, 9.413, 20.329], [7.824, 1.092, 22.887], [6.082, 8.926, 23.988], [7.988, 8.541, 14.416], [3.949, 8.996, 19.983], [6.076, -0.316, 22.406], [7.82, 4.969, 24.365], [7.829, 6.344, 22.892], [4.326, -0.283, 24.361], [2.57, 2.204, 22.608], [9.578, -0.317, 22.401], [2.565, 4.932, 22.41], [1.948, 6.836, 18.5], [3.913, 0.551, 16.673], [5.987, 0.42, 18.662], [0.786, 4.788, 14.725], [0.823, 4.965, 24.37], [2.58, 8.926, 23.993], [7.823, 0.563, 20.638], [9.571, 2.211, 22.599], [7.34, 8.613, 19.941], [6.009, 4.357, 14.522], [4.126, 3.839, 20.038], [8.43, 3.744, 18.488], [2.056, 1.236, 16.852], [1.571, 3.236, 16.125], [8.491, -0.011, 13.256], [1.299, 9.66, 16.656], [1.663, 3.994, 15.116], [7.34, 3.386, 19.114], [6.821, 4.948, 15.078], [5.251, 7.373, 11.534], [10.29, 1.22, 15.421], [8.251, 9.514, 13.828], [9.868, 6.588, 14.837], [7.351, 0.944, 16.594], [5.348, 10.122, 14.556], [3.912, 8.094, 16.92], [4.155, 6.994, 16.6], [2.827, 3.855, 14.439], [6.563, 8.598, 17.207], [9.541, 2.07, 15.129], [9.257, 7.402, 16.874]]}, "run_times": ["melt and quench of 2 cells with the learned potential PET-MAD, 64 runs (167 atoms): 2,391 to 5,762 s each on 4 vCPUs (AMD EPYC, Intel Xeon).", "r²SCAN relaxation, 122 runs (167 atoms): 195 to 1,183 s each on 16 vCPUs (AMD EPYC, Intel Xeon).", "HSE06 single point, 4 runs (167 atoms): 502 to 599 s each on 16 vCPUs (AMD EPYC).", "r²SCAN relaxation (167 atoms): 534 s on 16 vCPUs (AMD EPYC)."]}